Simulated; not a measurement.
{"material": "Ni(111) on OsO₂(110) (rutile structure)", "family": "metal films on metallic oxides", "design": {"metal": "Ni(111)", "substrate": "OsO2(110)"}, "interface": "Ni(111) on OsO₂(110) (rutile structure)", "metal_structure": "fcc", "model": "A clean film on a clean face, at 0 K. It is strained to a common cell with at least six of its atoms to a layer, and never to a smaller one or a multiple of that, even where the two lattices match, so it usually meets the face at many different sites. The work of adhesion is the work to part them, or twice the metal's surface energy if that is less. The contact angle follows from it by the Young–Dupré equation.", "method": "r²SCAN+rVV10 with PAW at 450 eV, in the DFT code. The learned potential PET-MAD searched for the face's reconstruction and the film's placing, and DFT relaxed the lowest that it found, with the ceramic's lower half held and the film's outer layers rigid. There is no dipole correction. Each material's crystal and surface energy, and an insulator's band edges, were calculated once beforehand, and aren't among this design's timed runs.", "check_against_measurements": {"summary": "No measurement of wetting was found for these crystals, so the values are unchecked. On insulating oxides and halides, the same method's changes were 0.73 J/m² off, against 0.84 for predicting none.", "properties": {}}, "known_limit": "There is no Hubbard U, and no spin unless the metal is a magnet, so the oxide's metal ions at the cut face may be poorly described.", "warnings": ["The pair was screened for reactions by a potential with no spin, which can miss this metal's."], "caution": "Some of these results are doubtful; see the notes after them.", "work_of_adhesion_J_per_m2": 2.41, "work_to_part_J_per_m2": 2.41, "work_to_part_before_sides_relax_J_per_m2": 3.23, "work_to_part_by_PET_MAD_J_per_m2": 1.83, "given_back_as_sides_relax_J_per_m2": {"film": 0.12, "ceramic": 0.7}, "contact_angle_degrees": 91, "metal_surface_energy_J_per_m2": 2.47, "ceramic_surface_energy_mean_of_both_faces_J_per_m2": 2.04, "first_layer_above_highest_ceramic_atom_angstrom": 1.39, "first_layer_to_nearest_ceramic_atom": {"Ni–O": {"least_angstrom": 1.79, "mean_angstrom": 2.32, "film_atoms": 15, "film_atoms_near_the_least": 7, "near_means_within_angstrom": 0.35}, "Ni–Os": {"least_angstrom": 2.45, "mean_angstrom": 2.83, "film_atoms": 15, "film_atoms_near_the_least": 6, "near_means_within_angstrom": 0.35}}, "in_the_top_angstrom_of_a_cell_of_the_bare_face": "1 O", "area_angstrom2": 80.4, "film_principal_strains": [0.0277, 0.002], "angle_as_laid_between_film_shortest_in_plane_bond_and_face_shortest_repeat_degrees": 30.6, "k_mesh": [3, 3, 1], "crystals": ["OsO₂ is indexed in P42/mnm, with a = 4.453 Å, c = 3.190 Å, as DFT relaxed it. It started from the Crystallography Open Database's entry 9007542, which PET-MAD relaxed first."], "structure_relaxed_by_PET_MAD": {"cell_angstrom": [[-6.298, 6.381, 0.0], [-6.298, -6.381, 0.0], [0.0, 0.0, 27.0]], "elements": ["O", "O", "O", "O", "Os", "Os", "Os", "Os", "Os", "Os", "Os", "Os", "O", "O", "O", "O", "O", "O", "O", "O", "O", "O", "O", "O", "O", "O", "O", "O", "Os", "Os", "Os", "Os", "Os", "Os", "Os", "Os", "O", "O", "O", "O", "O", "O", "O", "O", "O", "O", "O", "O", "O", "O", "O", "O", "Os", "Os", "Os", "Os", "Os", "Os", "Os", "Os", "O", "O", "O", "O", "O", "O", "O", "O", "O", "O", "O", "O", "Ni", "Ni", "Ni", "Ni", "Ni", "Ni", "Ni", "Ni", "Ni", "Ni", "Ni", "Ni", "Ni", "Ni", "Ni", "Ni", "Ni", "Ni", "Ni", "Ni", "Ni", "Ni", "Ni", "Ni", "Ni", "Ni", "Ni", "Ni", "Ni", "Ni", "Ni", "Ni", "Ni", "Ni", "Ni", "Ni", "Ni", "Ni", "Ni", "Ni", "Ni", "Ni", "Ni", "Ni", "Ni", "Ni", "Ni", "Ni", "Ni", "Ni", "Ni", "Ni", "Ni", "Ni", "Ni", "Ni", "Ni", "Ni", "Ni", "Ni"], "positions_angstrom": [[-3.152, 3.192, 5.5], [-3.152, 0.001, 5.5], [-9.45, 0.001, 5.5], [-3.152, -3.189, 5.5], [-6.301, -3.189, 6.724], [-0.003, 0.001, 6.724], [-6.301, 0.001, 6.724], [-6.301, 3.192, 6.724], [-9.45, -1.594, 6.574], [-3.152, 1.596, 6.574], [-9.45, 1.596, 6.574], [-3.152, -1.594, 6.574], [-5.106, 4.787, 6.613], [-5.106, 1.596, 6.613], [-5.106, -4.784, 6.613], [-5.106, -1.594, 6.613], [-7.496, -1.594, 6.614], [-7.496, -4.784, 6.614], [-7.496, 1.596, 6.614], [-7.496, 4.786, 6.614], [-3.151, 3.191, 7.866], [-3.151, 0.001, 7.866], [-9.449, 0.001, 7.866], [-3.151, -3.189, 7.866], [-6.298, -3.19, 8.607], [-0.0, 0.0, 8.607], [-6.298, 0.0, 8.607], [-6.298, 3.19, 8.607], [-3.149, 3.19, 9.802], [-3.149, 0.0, 9.802], [-9.447, 0.0, 9.802], [-3.149, -3.19, 9.802], [-6.298, -1.595, 9.802], [-6.298, -4.786, 9.802], [-6.298, 1.595, 9.802], [-6.298, 4.785, 9.802], [-8.239, -1.595, 9.802], [-1.941, 1.595, 9.802], [-8.239, 1.595, 9.802], [-1.941, -1.595, 9.802], [-10.654, -1.595, 9.802], [-4.356, 1.595, 9.802], [-10.654, 1.595, 9.802], [-4.356, -1.595, 9.802], [-6.305, -3.192, 11.064], [0.0, -0.0, 11.064], [-6.305, 0.003, 11.067], [-6.298, 3.195, 11.057], [-3.12, 3.217, 11.703], [-3.123, -0.049, 11.745], [-9.416, -0.034, 11.701], [-3.121, -3.134, 11.736], [-6.262, -3.191, 13.112], [0.019, 0.009, 13.105], [-6.27, 0.004, 13.112], [-6.28, 3.187, 13.108], [-9.414, -1.595, 12.946], [-3.133, 1.604, 12.842], [-9.427, 1.586, 12.826], [-3.167, -1.593, 13.016], [-5.08, 4.79, 13.034], [-5.074, 1.605, 12.909], [-5.069, -4.792, 12.898], [-5.092, -1.59, 12.981], [-7.464, -1.594, 13.003], [-7.491, -4.793, 12.972], [-7.491, 1.606, 12.976], [-7.496, 4.791, 13.243], [-3.131, 3.12, 14.007], [-3.252, 0.129, 14.209], [-9.414, 0.084, 14.029], [-3.229, -3.323, 14.13], [-11.013, -1.486, 15.631], [-13.406, -1.459, 15.214], [-14.717, -3.551, 15.62], [-9.742, 0.607, 15.717], [-14.672, 0.636, 15.622], [-16.006, -1.449, 15.633], [-17.301, -3.527, 15.417], [-12.22, 0.672, 15.48], [-16.024, 2.802, 15.726], [-17.335, 0.62, 15.448], [-18.595, -1.454, 15.426], [-13.431, 2.8, 15.504], [-12.23, -3.595, 15.486], [-19.752, 0.651, 15.496], [-14.744, 4.9, 15.648], [-9.73, -0.816, 17.6], [-12.277, -0.776, 17.49], [-13.475, -2.906, 17.496], [-14.726, -5.037, 17.554], [-13.489, 1.343, 17.515], [-14.732, -0.817, 17.545], [-16.035, -2.919, 17.543], [-10.987, 1.357, 17.534], [-14.718, 3.454, 17.575], [-16.03, 1.31, 17.55], [-17.291, -0.795, 17.525], [-12.238, 3.471, 17.502], [-17.303, 3.456, 17.576], [-18.52, 1.33, 17.49], [-19.775, -0.778, 17.522], [-8.456, -0.106, 19.499], [-10.975, -0.106, 19.499], [-12.235, -2.233, 19.499], [-13.494, -4.36, 19.499], [-12.235, 2.021, 19.499], [-13.494, -0.106, 19.499], [-14.754, -2.233, 19.499], [-16.013, -4.36, 19.499], [-13.494, 4.148, 19.499], [-14.754, 2.021, 19.499], [-16.013, -0.106, 19.499], [-17.273, -2.233, 19.499], [-16.013, 4.148, 19.499], [-17.273, 2.021, 19.499], [-18.532, -0.106, 19.499], [-10.975, -1.524, 21.5], [-13.494, -1.524, 21.5], [-14.754, -3.651, 21.5], [-9.716, 0.603, 21.5], [-14.754, 0.603, 21.5], [-16.013, -1.524, 21.5], [-17.273, -3.651, 21.5], [-12.235, 0.603, 21.5], [-16.013, 2.73, 21.5], [-17.273, 0.603, 21.5], [-18.532, -1.524, 21.5], [-13.494, 2.73, 21.5], [-12.235, -3.651, 21.5], [-19.792, 0.603, 21.5], [-14.754, 4.857, 21.5]]}, "structure_relaxed_by_DFT": {"cell_angstrom": [[-6.298, 6.381, 0.0], [-6.298, -6.381, 0.0], [0.0, 0.0, 27.0]], "elements": ["O", "O", "O", "O", "Os", "Os", "Os", "Os", "Os", "Os", "Os", "Os", "O", "O", "O", "O", "O", "O", "O", "O", "O", "O", "O", "O", "O", "O", "O", "O", "Os", "Os", "Os", "Os", "Os", "Os", "Os", "Os", "O", "O", "O", "O", "O", "O", "O", "O", "O", "O", "O", "O", "O", "O", "O", "O", "Os", "Os", "Os", "Os", "Os", "Os", "Os", "Os", "O", "O", "O", "O", "O", "O", "O", "O", "O", "O", "O", "O", "Ni", "Ni", "Ni", "Ni", "Ni", "Ni", "Ni", "Ni", "Ni", "Ni", "Ni", "Ni", "Ni", "Ni", "Ni", "Ni", "Ni", "Ni", "Ni", "Ni", "Ni", "Ni", "Ni", "Ni", "Ni", "Ni", "Ni", "Ni", "Ni", "Ni", "Ni", "Ni", "Ni", "Ni", "Ni", "Ni", "Ni", "Ni", "Ni", "Ni", "Ni", "Ni", "Ni", "Ni", "Ni", "Ni", "Ni", "Ni", "Ni", "Ni", "Ni", "Ni", "Ni", "Ni", "Ni", "Ni", "Ni", "Ni", "Ni", "Ni"], "positions_angstrom": [[-3.152, 3.192, 5.5], [-3.152, 0.001, 5.5], [-9.45, 0.001, 5.5], [-3.152, -3.189, 5.5], [-6.301, -3.189, 6.724], [-0.003, 0.001, 6.724], [-6.301, 0.001, 6.724], [-6.301, 3.192, 6.724], [-9.45, -1.594, 6.574], [-3.152, 1.596, 6.574], [-9.45, 1.596, 6.574], [-3.152, -1.594, 6.574], [-5.106, 4.787, 6.613], [-5.106, 1.596, 6.613], [-5.106, -4.784, 6.613], [-5.106, -1.594, 6.613], [-7.496, -1.594, 6.614], [-7.496, -4.784, 6.614], [-7.496, 1.596, 6.614], [-7.496, 4.786, 6.614], [-3.151, 3.191, 7.866], [-3.151, 0.001, 7.866], [-9.449, 0.001, 7.866], [-3.151, -3.189, 7.866], [-6.298, -3.19, 8.607], [-0.0, 0.0, 8.607], [-6.298, 0.0, 8.607], [-6.298, 3.19, 8.607], [-3.149, 3.19, 9.802], [-3.149, 0.0, 9.802], [-9.447, 0.0, 9.802], [-3.149, -3.19, 9.802], [-6.298, -1.595, 9.802], [-6.298, -4.786, 9.802], [-6.298, 1.595, 9.802], [-6.298, 4.785, 9.802], [-8.239, -1.595, 9.802], [-1.941, 1.595, 9.802], [-8.239, 1.595, 9.802], [-1.941, -1.595, 9.802], [-10.654, -1.595, 9.802], [-4.356, 1.595, 9.802], [-10.654, 1.595, 9.802], [-4.356, -1.595, 9.802], [-6.314, -3.189, 11.028], [0.003, 0.001, 11.038], [-6.31, 0.001, 11.034], [-6.289, 3.194, 11.036], [-3.144, 3.212, 11.688], [-3.146, -0.038, 11.72], [-9.439, -0.025, 11.684], [-3.14, -3.138, 11.714], [-6.296, -3.194, 13.137], [-0.011, 0.034, 13.145], [-6.301, 0.015, 13.138], [-6.316, 3.18, 13.144], [-9.435, -1.593, 12.893], [-3.163, 1.606, 12.834], [-9.456, 1.592, 12.814], [-3.191, -1.593, 12.959], [-5.092, 4.797, 13.093], [-5.089, 1.604, 12.911], [-5.081, -4.778, 12.89], [-5.111, -1.593, 13.008], [-7.501, -1.59, 12.98], [-7.534, -4.784, 12.937], [-7.534, 1.61, 12.938], [-7.528, 4.8, 13.223], [-3.155, 3.155, 13.976], [-3.267, 0.083, 14.147], [-9.442, 0.054, 13.984], [-3.249, -3.286, 14.094], [-11.031, -1.502, 15.54], [-13.45, -1.514, 15.328], [-14.701, -3.591, 15.594], [-9.721, 0.594, 15.692], [-14.662, 0.632, 15.569], [-15.994, -1.478, 15.625], [-17.288, -3.56, 15.462], [-12.232, 0.641, 15.507], [-16.007, 2.801, 15.713], [-17.328, 0.616, 15.449], [-18.567, -1.496, 15.428], [-13.428, 2.782, 15.52], [-12.236, -3.633, 15.521], [-19.741, 0.621, 15.511], [-14.729, 4.89, 15.604], [-9.718, -0.821, 17.576], [-12.238, -0.795, 17.49], [-13.47, -2.921, 17.513], [-14.729, -5.05, 17.549], [-13.482, 1.331, 17.528], [-14.722, -0.799, 17.538], [-16.005, -2.934, 17.54], [-10.979, 1.347, 17.535], [-14.719, 3.448, 17.568], [-16.006, 1.297, 17.532], [-17.278, -0.8, 17.523], [-12.225, 3.456, 17.502], [-17.291, 3.455, 17.562], [-18.507, 1.314, 17.51], [-19.769, -0.796, 17.516], [-8.446, -0.106, 19.512], [-10.965, -0.106, 19.512], [-12.224, -2.233, 19.512], [-13.484, -4.36, 19.512], [-12.224, 2.021, 19.512], [-13.484, -0.106, 19.512], [-14.743, -2.233, 19.512], [-16.003, -4.36, 19.512], [-13.484, 4.147, 19.512], [-14.743, 2.021, 19.512], [-16.003, -0.106, 19.512], [-17.262, -2.233, 19.512], [-16.003, 4.147, 19.512], [-17.262, 2.021, 19.512], [-18.522, -0.106, 19.512], [-10.965, -1.524, 21.513], [-13.484, -1.524, 21.513], [-14.743, -3.651, 21.513], [-9.705, 0.603, 21.513], [-14.743, 0.603, 21.513], [-16.003, -1.524, 21.513], [-17.262, -3.651, 21.513], [-12.224, 0.603, 21.513], [-16.003, 2.73, 21.513], [-17.262, 0.603, 21.513], [-18.522, -1.524, 21.513], [-13.484, 2.73, 21.513], [-12.224, -3.651, 21.513], [-19.782, 0.603, 21.513], [-14.743, 4.856, 21.513]]}, "notes_on_the_results": {"warnings": ["Some of the ceramic's atoms have moments in the joined cell, so its bare slab was relaxed with spin too, from those moments. That lowered it by 0.16 J/m², with moments that ended at up to 0.78 μB. The work to part allows for this, though only roughly, since the two cells' moments needn't be arranged alike. The ceramic's surface energy doesn't."]}, "run_times": ["search of a film's placings with PET-MAD (132 atoms): 135 s on 16 vCPUs (AMD EPYC).", "r²SCAN+rVV10 relaxation of a slab (132 atoms): 852 s on 60 vCPUs (Intel Xeon).", "r²SCAN+rVV10 relaxation of a slab, 4 runs (60 to 72 atoms): 33 to 382 s each on 16 vCPUs (AMD EPYC).", "r²SCAN+rVV10 relaxation of a slab, 2 runs (72 atoms): 804 to 4,868 s each on 16 vCPUs (AMD EPYC)."]}